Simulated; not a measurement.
{"property": "core-level binding energies and their shifts (XPS)", "surface": "amorphous InGaZnO₄ with 6.9 OH per nm²", "species": "What this step leaves on the surface.", "step": "Later ligand exchange, on amorphous InGaZnO₄ with 6.9 OH per nm²: first MoO₂Cl₂ binds at O–H and loses Cl as HCl; and in this step the grafted group loses Cl as HCl to another O–H", "equation": "O–H* + O–MoO₂Cl* → (O)₂MoO₂* + HCl", "notation": "A star marks what is bound to the surface. The atoms before a grafted atom count the surface's hydrogens that its ligands have taken, and it may be bonded to more.", "molecules": ["MoO₂Cl₂, dichlorodioxomolybdenum", "HCl, hydrogen chloride"], "structure_from": "r²SCAN+rVV10 in our DFT code relaxed it, after a search with a learned potential. In that functional the step's energy is +1.03 eV, where a negative one is downhill. That doesn't show that the step occurs, and the product may have lower forms.", "series": ["Core levels after a step on several surfaces: first MoO₂Cl₂ binds at X–H and loses Cl as HCl; and in this step the grafted group loses Cl as HCl to another X–H, changing the surface", "Core levels after a step on amorphous InGaZnO₄ with 6.9 OH per nm²: first a precursor of Mo binds at O–H and loses Cl as HCl; and in this step the grafted group loses Cl as HCl to another O–H, changing the rest of the precursor", "Core levels after a step on amorphous InGaZnO₄ with 6.9 OH per nm²: MoO₂Cl₂ loses one Cl after another, the first as it arrives from the gas, changing the number of ligands already lost"], "slab": "The slab was cut from a glass that the learned potential PET-MAD-S 1.6 quenched from the melt, and that r²SCAN+rVV10 relaxed to zero stress. Its lower part is held, and carries three split water molecules. That potential placed the water, and annealed the slab, and r²SCAN+rVV10 then chose among several forms. Here its cell has 57 O, 12 Zn, 12 In, 12 Ga, 12 H and Mo in all, on 1.16 nm², which makes 0.86 of the added species per nm². This is one patch of 1.2 nm² of one glass, whose sites differ from each other and from other patches'. The clean face is metastable, as a rearranged form of a slab of 105 atoms lies about 0.4 eV lower in r²SCAN+rVV10.", "definition": "A binding energy is the energy that takes one electron out of that atom's core shell, with the other electrons relaxed and the nuclei held, as in the main line of an X-ray photoelectron spectrum (XPS). It counts from the clean face's vacuum level, with the substrate's own lines held where they are on the clean face, as spectra are aligned in practice. A measured spectrum counts from the sample's Fermi level, and so lies several eV lower, so it's the distances between the lines here, the substrate's included, that compare with one. A shift is this line less the other, so that a positive one is a higher binding energy. Its initial-state part is the change in the depth of the shell's Kohn–Sham level without a hole, and its final-state part is the rest, which is negative where the hole is better screened. Satellites, multiplets and vibrations are left out.", "method": "Plane-wave PAW DFT in VASP 6.6.1, in r²SCAN, HSE06 and PBEsol, all on that one structure, with a cutoff of 450 eV, real-space projectors, Gaussian smearing of 0.05 eV, the Γ point, and the Coulomb kernel cut off across the vacuum. The PAW files are O, Zn, In_d, Ga_d, H and Mo_sv. Each energy is the difference of two self-consistent total energies, with and without the hole (ΔSCF). The hole is spherical and has no spin, and the rest of the core is frozen. The runs have no spin. The electron leaves the slab. Our own classical correction turns the thin slab, with a hole in every cell, into a thick solid with one hole. It treats the hole as a charge in a layered dielectric (after Komsa and Pasquarello, Phys. Rev. Lett. 110, 095505, 2013), whose permittivity is the slab's own answer to a field in r²SCAN. With a hole the bands' fillings are held, with few or no empty bands, so VASP's warnings of too few bands and of their order are expected. The energy is minimised until a step gains under 3 meV, or for at most 16 steps (twice, if those still gain over 30), in PBEsol from the ground state's orbitals, and then in each other functional from the last one's. That aims at the state which grows out of the ground state, though where the hole pulls an empty level down, electrons can drift into it. Charges are Bader's, from critic2, and count the hole's own. They're only a rough guide to a shift, since a hole makes its atom's basin swell, and the border between two atoms of one element moves easily. So a species' gain of Bader electrons overstates what the hole draws from the slab, most of all where its atom is bonded to the surface. A bond here is a distance within about 0.4 Å of the sum of two covalent radii.", "scale": "", "known_errors": "Our lab check was on OH, water and small molecules on oxides, half of them on TiO₂. r²SCAN missed 14 measured shifts between two lines of one element in one sample by 0.30 eV on average, or 11% of their mean size (HSE06 by 0.31 eV and PBEsol by 0.29 eV), and by 1.1 at most, and had the right sign in 14 of the 14 of 0.2 eV or more. It missed 4 distances between lines of unlike elements by 0.34 eV on average, or 0.16% (HSE06 by 0.26 eV and PBEsol by 0.53 eV), and by 0.5 at most. That met our own marks. It had no case like this one, with such a species on this sort of substrate, so these values' errors may be larger. A transition metal's own line in a compound is less sure: r²SCAN missed 6 measured shifts of Ti, Cr, Fe and Co between gases by 0.45 eV on average, or 18% (HSE06 by 0.30 eV). The scale of Mo, Ga, In and Zn is set in a metallic crystal, and carries over to other materials less well. On such scales r²SCAN's binding energies of gases were off from measurements by -0.1 to +0.1 eV for Sn, -1.2 to -0.3 eV for Ti, -1.1 to -0.3 eV for Cr, +0.3 to +0.4 eV for Fe and +0.2 to +0.9 eV for Co (at most 0.3%), and no other element was tested. A distance between such a line and another element's has that error too, and shifts between like compounds should be surer. On the molecules by which we chose the PAW files, r²SCAN's shifts differed on average from those of all-electron PySCF, whose whole core relaxes, by 0.17 eV for Mo (3%; 4 molecules; 0.04 eV in the final-state part alone), 0.03 eV for O (2%; 8 molecules; 0.05 eV in the final-state part alone), 0.04 eV for Ga (2%; 4 molecules; 0.29 eV in the final-state part alone), 0.04 eV for In (2%; 3 molecules; 0.08 eV in the final-state part alone) and 0.14 eV for Zn (6%; 3 molecules; 0.29 eV in the final-state part alone). In tests on a few insulators and semiconductors, a line moved by 0.03 eV on average and 0.16 at most with the holes twice as far apart, at the same coverage (21 holes, in PBEsol); by 0.03 eV on average and 0.10 at most with a thicker slab (9 holes, in PBEsol); by 0.01 eV on average and 0.08 at most with a finer k-mesh (15 holes, in PBEsol); by 0.03 eV on average and 0.13 at most with a cutoff of 600 eV and exact projectors (9 holes, in r²SCAN). Between our thin slabs of one compound, the distance of the substrate's own lines from each other varies by up to about 0.4 eV (0.7 in SrTiO₃). No shift of a surface species from a free molecule was checked against measurements, and such a one also has the error of the face's vacuum level. The lines are for this coverage, and include the field of the species in the other cells. In three PBEsol tests outside metals, a quarter of the coverage moved a line by 0.14 to 0.37 eV, or 14 to 27% of the species' change to the vacuum level. A line also depends on its structure: bonds 0.02 Å shorter moved one molecule's Hf 4f by 0.22 eV.", "substrate": {"about": "Its own lines are of a hole on one atom near the clean slab's middle, which is only 5 Å under its outermost atoms, moved by their initial-state shifts to the mean of that element's atoms there.", "binding_energy_eV": {"In 3d5/2": {"r²SCAN": 448.97, "HSE06": 449.05, "PBEsol": 448.82}, "Ga 2p3/2": {"r²SCAN": 1121.72, "HSE06": 1121.84, "PBEsol": 1121.49}, "Zn 2p3/2": {"r²SCAN": 1025.85, "HSE06": 1025.97, "PBEsol": 1025.75}, "O 1s": {"r²SCAN": 534.55, "HSE06": 534.54, "PBEsol": 534.64}}, "standard_deviation_of_those_atoms'_levels_in_r²SCAN_eV": {"In": 0.35, "Ga": 0.36, "Zn": 0.21, "O": 0.43}, "electronic_permittivity_in_the_slab's_middle_in_r²SCAN": 4.0, "change_of_the_vacuum_level_from_the_clean_face's_in_r²SCAN_eV": 0.65}, "lines": [{"line": "Mo 3d5/2", "atom": "Mo1", "which_is": "Mo in MoO2, bonded to 2 O, and to 2 O of the surface", "atoms_like_it_with_itself": 1, "bond_lengths_ang": {"O": [1.69, 1.73], "surface O": [1.84, 1.85]}, "height_over_the_clean_face's_outermost_heavy_atom_ang": 0.1, "doubt": "Its energy was slow to settle, probably as electrons drifted into a level that the hole pulls down. So every functional's value may include some or all of that transfer, and a measured line may be split, or lie higher. The functionals differ by over 1 eV, which is far more than usual.", "binding_energy_eV": {"r²SCAN": 236.95, "HSE06": 237.78, "PBEsol": 236.42}, "shifts": [{"from": "free MoO2Cl2's Mo bonded to 2 O and 2 Cl", "eV": {"r²SCAN": -2.67, "HSE06": -2.5, "PBEsol": -2.72}, "initial-state_part_in_r²SCAN_eV": -1.49, "final-state_part_in_r²SCAN_eV": -1.18}], "in_r²SCAN": {"bader_charge_without_and_with_the_hole_e": [2.65, 2.38], "species'_gain_of_bader_electrons_with_the_hole": 0.67, "correction_for_the_hole's_images_already_included_eV": 2.83}}, {"line": "O 1s", "atom": "O2", "which_is": "O in MoO2, bonded to Mo", "atoms_like_it_with_itself": 2, "bond_lengths_ang": {"Mo": [1.73]}, "hydrogen_bonds": ["accepted from O, 1.92 Å from the H"], "height_over_the_clean_face's_outermost_heavy_atom_ang": -0.9, "binding_energy_eV": {"r²SCAN": 535.32, "HSE06": 535.39, "PBEsol": 535.34}, "shifts": [{"from": "the substrate's own line", "eV": {"r²SCAN": 0.77, "HSE06": 0.85, "PBEsol": 0.7}, "initial-state_part_in_r²SCAN_eV": 0.52, "final-state_part_in_r²SCAN_eV": 0.25}, {"from": "free MoO2Cl2's O bonded to Mo", "eV": {"r²SCAN": -3.08, "HSE06": -3.06, "PBEsol": -3.13}, "initial-state_part_in_r²SCAN_eV": -1.95, "final-state_part_in_r²SCAN_eV": -1.13}], "in_r²SCAN": {"bader_charge_without_and_with_the_hole_e": [-0.96, -0.61], "species'_gain_of_bader_electrons_with_the_hole": 0.41, "correction_for_the_hole's_images_already_included_eV": 2.81}}, {"line": "O 1s", "atom": "O3", "which_is": "surface O bonded to Ga, and to Mo of the species", "atoms_like_it_with_itself": 2, "bond_lengths_ang": {"Ga": [1.86], "species Mo": [1.85]}, "height_over_the_clean_face's_outermost_heavy_atom_ang": -0.5, "binding_energy_eV": {"r²SCAN": 535.8, "HSE06": 535.85, "PBEsol": 535.84}, "shifts": [{"from": "the substrate's own line", "eV": {"r²SCAN": 1.25, "HSE06": 1.32, "PBEsol": 1.19}, "initial-state_part_in_r²SCAN_eV": 0.86, "final-state_part_in_r²SCAN_eV": 0.39}], "in_r²SCAN": {"bader_charge_without_and_with_the_hole_e": [-1.14, -0.7], "range_of_the_like_atoms'_initial-state_shifts_from_this_one_eV": [0.0, 0.08], "correction_for_the_hole's_images_already_included_eV": 2.78}}], "agreement_of_the_functionals": {"shifts_whose_sign_they_agree_on": 4, "shifts_whose_sign_they_disagree_on": 0, "their_mean_span": "0.14 eV, or 7% of the shifts' mean size"}, "clean_face's_top_atoms'_binding_energies_in_r²SCAN_eV": ["O bonded to H, Ga and In, 2.7 Å deep: 535.99", "O bonded to H, Ga and In, 0.3 Å deep: 537.20", "O bonded to H and Ga, 0.0 Å deep: 536.09", "O bonded to H and Ga, 0.4 Å deep: 536.46", "O bonded to H and 2 Zn, 1.8 Å deep: 536.45", "O bonded to H, In and Zn, 0.5 Å deep: 535.83"], "structure": {"about": "In Å, with z along the outward normal. The atoms with lines are numbered, and the rest of the species and the slab's nearest atoms follow.", "cell_ang": [[10.829, 0.0, 0.0], [0.318, 10.751, 0.0], [0.0, 0.0, 24.0]], "atoms": ["Mo1 0.00 0.00 0.00", "O2 -1.06 -0.90 -1.04", "O3 0.25 1.72 -0.63", "O -0.70 0.06 1.54", "O 1.64 -0.84 0.06", "Ga 1.40 2.17 -2.03", "H -1.81 -2.67 -1.00", "H -2.25 1.84 -1.05", "O -1.85 -3.58 -1.35", "O 0.43 1.54 -3.47", "O 2.80 0.99 -2.04", "H -3.70 0.32 -2.36", "O -2.70 1.78 -1.90", "Ga 3.02 -0.57 -1.09", "O 2.04 3.82 -2.44", "Zn -1.48 1.65 -3.46", "Ga -0.80 -3.64 -2.89", "O -1.29 -2.33 -4.04"]}, "run_times": ["the ground state of a slab in VASP, in PBEsol and then r²SCAN and then HSE06, with its answer to a field (106 atoms): 2,354 s on 16 vCPUs (AMD EPYC).", "a core hole of a slab in VASP, in PBEsol and then r²SCAN and then HSE06, 3 runs (106 atoms): 919 to 1,442 s each on 16 vCPUs (AMD EPYC, Intel Xeon)."]}